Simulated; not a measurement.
{"formula": "NaSi", "space_group": "C2/c", "property": "point defect", "of": {"defect": "Na vacancy", "site": ["Na", "8f", 0.1348, 0.0907, 0.4563]}, "method": {"name": "r²SCAN supercell at one k-point, searched from several starting structures in PBEsol, corrected for its size, and set against HSE06's band edges", "program": "VASP 6.6.1, with our DFT code for the band edges and the permittivity, and pydefect 0.10.1 for the correction"}, "notes": ["Charges from +3 to −1 were calculated, in a supercell of 48 atoms whose images lie 11.1 Å apart. There, at one mean-value k-point, away from Γ, VASP relaxed twelve defect structures with PBEsol, and then, with r²SCAN, the best at each charge that the defect held. A relaxation stops, often at its first step in the second functional, once it is predicted to gain under 4 meV more in the first or 8 meV in the second, and that gain is counted. One that runs out of steps may have up to 50 meV left. The size correction (after Kumagai and Oba) uses a static permittivity of 12.3 to 16.2 by axis. Of two sites it is on the one that is lowest at a charge of +1, by 0.21 eV in PBEsol. Its other charges were started only there, and on another site its levels may differ.", "Aligned by the mean electrostatic potential, HSE06's valence-band top lies 0.19 eV below r²SCAN's, and its conduction-band bottom 0.01 eV below r²SCAN's, whose gap is 1.50 eV with the supercell's settings. Unless it is said below, a deep level stays put while those edges move, so its depth changes by that edge's shift.", "The remaining notes are on the crystal's structure and ground state.", "The gap in r²SCAN is typically 20 to 30% too narrow, by our tests."], "caution": "Some of these results are doubtful; see the notes after them.", "values": {"host_band_gap_eV": 1.68, "stable_charges": [0, -1], "transition_levels": [{"charges": "0/-1", "above_valence_band_eV": 0.05, "below_conduction_band_eV": 1.63, "kind": "shallow acceptor"}], "formation_energy_with_fermi_level_at_valence_band_top_eV": {"0": 1.7, "-1": 1.75}, "formation_energy_with_fermi_level_in_mid_gap_eV": 0.91, "growth_for_these_energies": {"favours_the_defect": "most", "chemical_potentials_from_elements_at_0_K_eV": {"Na": -0.14}, "in_equilibrium_with": ["elemental Si"]}, "opposite_growth": {"chemical_potentials_from_elements_at_0_K_eV": {"Na": 0.0}, "in_equilibrium_with": ["elemental Na"], "adds_to_formation_energy_eV": 0.14}}, "structure": {"cell": {"a": 12.096, "b": 6.43, "c": 11.062, "beta": 118.26}, "sites": [["Na", "8f", 0.1348, 0.0907, 0.4563], ["Na", "8f", 0.1455, 0.3358, 0.1439], ["Si", "8f", 0.0644, 0.1973, 0.6912], ["Si", "8f", 0.0951, 0.4557, 0.8583]], "relaxed_in": "r²SCAN", "starting_structure": "a measured one from the Crystallography Open Database"}, "ground_state": {"method": "r²SCAN", "program": "our DFT code", "energy_above_hull_meV_per_atom": 0, "magnetic_order": "none"}, "notes_on_the_results": {"notes": ["The level (0/−1) is shallow: no deeper state of its hole was found by a search that began in PBEsol, and a hydrogen-like model with a calculated band mass of 0.7 free-electron masses binds it by roughly 0.047 eV.", "At a charge of −1, its 5 nearest Si (at first 2.86 to 3.22 Å away) move by up to 0.1 Å outwards and 0.2 Å inwards, and its 3 nearest Na (at first 3.22 to 3.41 Å away) move about 0.4 Å inwards.", "With the Fermi level at the valence-band top, the formation energy is 2.95 eV at a charge of +3 and 2.08 eV at +1. By these runs those charges are never stable, and in a larger cell the defect may not keep them."], "on_the_method": {"known_error": "This sort of defect wasn't checked systematically, but donors' levels deeper than 0.1 eV were 0.4 eV from measured ones on average, and anion vacancies' 0.6 eV; formation energies were 0.5 eV off for Schottky and Frenkel pairs, nearly all in halides, and a like calculation of neutral oxygen vacancies was 0.8 eV off."}}, "run_times": {"this_property": ["Our DFT code, r²SCAN single point (16 atoms, 24 k-points): 5 s on 4 vCPUs (AMD EPYC).", "Our DFT code, HSE06 single point with band energies (16 atoms, 60 k-points, bands at 4 k-points): 2.6 min on 32 vCPUs (Intel Xeon).", "Our DFT code, r²SCAN single point with band energies (16 atoms, 60 k-points, bands at 4 k-points): 8 s on 4 vCPUs (AMD EPYC 9R45).", "Our DFT code, r²SCAN DFPT Γ-point phonons, permittivity and Born charges with their ground state (16 atoms, 48 k-points, further k-points of its own for the field's response): 78 s on 16 vCPUs (AMD EPYC).", "pydefect, finite-size charge corrections, 13 runs: 2 to 3 s each on 4 vCPUs (AMD EPYC), summing to 29 s.", "Its runs, timed or not, include those on the perfect crystal, and any on an element, but not those behind its hull of competing phases."]}}